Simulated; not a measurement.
{"fragment": "SiH3CH3", "formula": "SiCH6", "covered_by": "F*, 12 in the cell, or 7.6 a nm²", "face": "PtSi(011)", "about": "Part of a network of reactions for the thermal atomic layer deposition of PtSi on itself. The slab was cut from the crystal at rev-vdW-DF2's lattice (a = 5.657, b = 3.626, c = 5.967 Å), and is 8.2 Å thick, with its lowest 50% of atoms held and Si outermost. In rev-vdW-DF2 it had the lowest surface energy of 37 endings of 9 low-index faces that aren't polar, each in its smallest cell, at chemical potentials midway between those of the film's equilibria with its two neighbouring solids. In rev-vdW-DF2's tests of this slab with Cl, CO and an adatom, a finer k-mesh than the energies' moved an energy of adsorption by up to 0.02 eV (1.4%), and more held layers by 0.11 eV (9.7%), where the percentages are of those energies' mean size.", "method": "Plane-wave PAW DFT in our DFT code. rev-vdW-DF2 made the structures and vibrations, from starts that learned potentials proposed, and r²SCAN+rVV10, optB88-vdW and RPBE are single points on those structures. optB88-vdW is close kin to rev-vdW-DF2, so their agreement shows little. RPBE has no dispersion, so it binds large fragments too weakly, to the slab and to each other. A star marks what is adsorbed. Energies are electronic, with no zero-point energy unless they say so. PET-MAD ran with D3 dispersion. The slab is Pt48Si48, with its lowest 48 atoms held, in a cell of 1.58 nm² by 27.5 Å, with a dipole correction. Its k-mesh is 2×2 shifted for structures and 2×2 shifted for energies, which are extrapolated from a Gaussian smearing of 0.2 eV. Each energy had a search for lower electronic states. rev-vdW-DF2's also tested for a magnet, and the other methods have spin only where it found one. In a bond or a structure the slab's atoms are marked (s) and the layer's (l), and z is from the slab's highest atom under the layer alone. Atoms count as bonded within 1.22 times the sum of their covalent radii plus 0.1 Å, and hollows of different stacking aren't told apart. Wavenumbers are with the slab held still, so by the reduced mass the stretch of a bond to one of its atoms is too low, by up to about half where that atom is much the lighter. The layer is held still too, so the stretch of a heavy atom's bond to one of its light atoms can be several times too low. The layer's copies are spectators, and whatever the equation names is added to them. Every structure has that same count, which stay whole on the slab but are arranged anew, and its energy is taken against the layer alone, as its own search arranged it, which needn't be the lowest way. What is added can squeeze the spectators into the rest of a small cell, which can cost more than on a wide face at this coverage. Only a metal atom that is added, bare or in a complex, may bond to spectators, and not if one of its ligands is their like. Any other bond to one counts as another species, and so as another step. Whether such a layer would form, or last at a process's temperature, isn't tested here.", "the_layer_alone_in_rev-vdW-DF2": {"copies_by_their_bonds": {"F to 1 Si": 12}, "it_rebuilds_the_face": "It moves atoms of the slab by up to about 1.5 Å."}, "known_errors": ["Against 9 binding energies of H, O and small molecules on Ru, Rh and Ir, derived from measurements, the mean absolute error was 0.33 eV (29% of the mean size) in rev-vdW-DF2, 0.49 (43%) in r²SCAN+rVV10, 0.33 (29%) in optB88-vdW and 0.29 (25%) in RPBE. In rev-vdW-DF2, all of them were too strong. RPBE's error is mostly that of NH₃ and two alkanes, which it binds too weakly or not at all. In rev-vdW-DF2, 7 differences between them of over 0.2 eV (0.61 on average) were 25% off, and 100% had the right sign. So rev-vdW-DF2 missed our pass mark (0.2 eV and 25%, with differences under 50% off and 85% right in sign). Trends between faces are barely tested. No measured case had a halogen, a precursor or a large ligand, or was on Mo or a compound.", "That check is of clean faces. Among spectators only two values were checked, water's binding among O on Ru and CO's barrier to burning among O on Rh (with 0.44 of a layer, against the measured 0.5), and the mean absolute error was 0.18 eV (20% of the mean size) in rev-vdW-DF2, 0.33 (37%) in r²SCAN+rVV10, 0.18 (21%) in optB88-vdW and 0.27 (30%) in RPBE. These are too few for a pass.", "A lower arrangement may exist. A fragment that is no step's reactant has seldom had such a start.", "Of 161 random states and tops on covered faces, a search twice as long from another seed found one lower by over 0.1 eV for 29 (18%), by 1.12 eV at most, and only a higher one for 25. It found one for 1 of the 2 that had none.", "In 14 random cases with no spin in the narrower cells, VASP's r²SCAN+rVV10 gave the saddles' heights over their two ends within 0.008 eV of this program's on average (1.0% of their mean size), and 0.04 eV at worst."], "search": "The learned potential PET-MAD relaxed 112 starts, and then 64 changes to the lowest. The starts brought the free molecule down onto the layer or into a hole in it, or took its poses from the clean face, so a lower form may lie behind a barrier. Some were set aside, as a spectator rose out of contact with the slab (25 starts); one of the slab's atoms left its site (7 starts); it bonded to a spectator (2 starts). Another learned potential relaxed the lowest again. DFT relaxed 4 of the proposed structures.", "reaction": "SiH3CH3(g) → SiH3CH3*", "its_energy_eV": {"covered": {"rev-vdW-DF2": -0.49, "r²SCAN+rVV10": -0.57, "optB88-vdW": -0.56, "RPBE": 0.26, "range": "0.83 eV, 177% of their mean size (0.08 eV without RPBE)", "signs": "differ, but only by RPBE's"}, "clean": {"rev-vdW-DF2": -0.3, "r²SCAN+rVV10": -0.33, "optB88-vdW": -0.38, "RPBE": 0.17}}, "rise_from_the_clean_face_eV": {"rev-vdW-DF2": -0.19, "r²SCAN+rVV10": -0.25, "optB88-vdW": -0.18, "RPBE": 0.09, "range": "0.34 eV, 192% of their mean size (0.07 eV without RPBE)", "signs": "differ, but only by RPBE's"}, "in_rev-vdW-DF2": {"bonded": "H to 1 Pt", "bonded_on_the_clean_face": "no bond to the slab", "bonds_to_the_slab_Å": {"H6–Pt(s)": [1.92]}, "own_bonds_Å": {"C1–H2": 1.1, "C1–H3": 1.1, "C1–H4": 1.1, "C1–Si5": 1.86, "Si5–H6": 1.59, "Si5–H7": 1.49, "Si5–H8": 1.49}, "bader_charge_e": 0.23, "bader_charges_e": {"C1": -0.74, "H2": 0.05, "H3": 0.03, "H4": 0.05, "Si5": 2.62, "H6": -0.52, "H7": -0.63, "H8": -0.62}, "work_function_eV": {"the_layer_alone": 6.53, "with_it": 5.87}, "wavenumbers_cm-1": "71 76 106 133 167 179 333 542 554 699 789 815 838 877 924 1245 1398 1410 1693 2180 2209 2952 3032 3066", "to_the_nearest_spectators_Å": ["H7–F(l) 2.90", "Si5–F(l) 3.00", "Si5–F(l) 3.16"], "structure_Å": "C1 0.00 0.00 2.91; H2 -1.06 0.14 2.69; H3 0.08 -0.48 3.90; H4 0.49 0.98 2.97; Si5 0.84 -1.12 1.68; H6 0.54 -0.67 0.18; H7 2.32 -1.04 1.73; H8 0.33 -2.51 1.69; Pt(s) 0.08 -0.31 -1.64; F(l) 5.03 -1.11 0.69; F(l) -2.03 -1.22 0.78; F(l) 2.43 -3.63 0.62"}, "notes": ["SiH3CH3* is bound differently on the clean face (no bond to the slab), so the two faces' values are of unlike states."], "doubts": ["Some of these results are doubtful; see the notes after them."], "notes_on_the_results": {"doubts": ["SiH3CH3*, with the layer, moves an atom of the slab by about 2.13 Å, so it doesn't simply lie on the face as that was cut.", "On PET-MAD 27 of 112 starts of SiH3CH3* broke up, so it may split where it reaches the slab, as most of those starts put it in a ready hole in the layer. Its state is only the lowest that stayed whole."]}, "run_times": ["a search for a fragment's layers with the learned potential PET-MAD (120 atoms): 4,439 s on 16 vCPUs (AMD EPYC).", "anneals by molecular dynamics, and relaxations with a learned potential, and not DFT (108 atoms): 101 s on one shared H100.", "relaxations with a learned potential, and not DFT, 2 runs (108 to 116 atoms): 1 s each on one shared H100.", "rev-vdW-DF2 relaxation of a slab in our DFT code, 9 runs (108 to 116 atoms): 119 to 706 s each on 16 vCPUs (AMD EPYC, Intel Xeon).", "rev-vdW-DF2 single point on a slab in our DFT code, with a search for lower electronic states, 6 runs (108 to 116 atoms): 33 to 1,174 s each on 16 vCPUs (AMD EPYC, Intel Xeon).", "a search for a fragment's poses with the learned potential PET-MAD (104 atoms): 218 s on 16 vCPUs (AMD EPYC).", "a search for a fragment's poses among spectators with the learned potential PET-MAD (116 atoms): 1,200 s on 16 vCPUs (AMD EPYC).", "r²SCAN+rVV10 single point on a slab in our DFT code, with a search for lower electronic states, 3 runs (108 to 116 atoms): 239 to 615 s each on 16 vCPUs (AMD EPYC, Intel Xeon).", "optB88-vdW single point on a slab in our DFT code, with a search for lower electronic states, 3 runs (108 to 116 atoms): 44 to 84 s each on 16 vCPUs (AMD EPYC, Intel Xeon).", "RPBE single point on a slab in our DFT code, with a search for lower electronic states, 3 runs (108 to 116 atoms): 52 to 142 s each on 16 vCPUs (Intel Xeon).", "rev-vdW-DF2 force constants of an adsorbate by finite differences in our DFT code, 2 runs (116 atoms): 716 to 1,489 s each on 16 vCPUs (AMD EPYC, Intel Xeon)."]}